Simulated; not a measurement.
{"formula": "K2InI3", "space_group": "Immm", "property": "relaxed structure and formation energy", "method": {"name": "r²SCAN+rVV10", "program": "our DFT code"}, "notes": ["A learned potential took the relaxation's first steps, and DFT finished it. No distortion of lower symmetry was looked for, except any that an order of spins or orbitals brings, so the crystal may be unstable against one.", "The values with spin–orbit coupling rest on a further run, with no atom moved. All the others leave it out. In our tests on six compounds, our DFT code and VASP differed by 0.01 eV per atom on average in the coupling's effect on the formation energy.", "The hull is built from a list of measured and predicted phases of these elements, in the same method. Most of those were relaxed by a learned potential and then loosely by DFT, which in a few left the potential's cell as it was.", "A label such as I1 counts that element's sites, in the structure's order.", "The formation energy is relative to bcc K, fcc In and solid I₂.", "Our list of phases has no other structure of this formula, so none was compared.", "The gap of a halide in r²SCAN+rVV10 is typically 25 to 35% too narrow, by our tests."], "structure": {"cell": {"a": 4.928, "b": 6.961, "c": 14.846}, "sites": [["K", "4i", 0, 0, 0.334], ["In", "2a", 0, 0, 0], ["I", "2d", 0.5, 0, 0.5], ["I", "4j", 0.5, 0, 0.1663]], "relaxed_in": "r²SCAN+rVV10", "before_relaxation": {"source": "a calculated one from the Alexandria database", "space_group": "Immm", "cell": {"a": 5.034, "b": 7.103, "c": 15.157}, "sites": [["K", "4i", 0, 0, 0.3338], ["In", "2a", 0, 0, 0], ["I", "2d", 0.5, 0, 0.5], ["I", "4j", 0.5, 0, 0.165]]}}, "values": {"formation_energy_eV_per_atom": -1.277, "energy_above_hull_meV_per_atom": 26, "cohesive_energy_eV_per_atom": 2.75, "band_gap_eV": 2.84, "gap_is_direct": false, "least_direct_gap_eV": 2.88, "density_g_per_cm3": 3.74, "volume_Å3_per_atom": 42.44, "magnetic_order": "none", "formation_energy_with_spin_orbit_eV_per_atom": -1.262, "band_gap_with_spin_orbit_eV": 2.76, "least_direct_gap_with_spin_orbit_eV": 2.79, "dimensions_of_bonding": 3, "is_polar": false, "nearest_neighbours_Å": {"In–I": 3.48, "K–I": 3.48}, "neighbours": {"K": "6 I (2 at 3.48, 2 at 3.49 and 2 at 3.50 Å) [KI₆ octahedron]", "In": "6 I (2 at 3.48 and 4 at 3.49 Å) [InI₆ octahedron]", "I1": "2 In at 3.48 Å and 4 K at 3.49 Å", "I2": "4 K (2 at 3.48 and 2 at 3.50 Å) and 2 In at 3.49 Å"}, "lowest_mixture_of_other_formulas": [{"formula": "KI", "space_group": "Fm-3m", "share_of_atoms": 0.667, "formation_energy_eV_per_atom": -1.693, "structure_is_from": "the Materials Project"}, {"formula": "InI", "space_group": "Cmcm", "share_of_atoms": 0.333, "formation_energy_eV_per_atom": -0.522, "structure_is_from": "the Materials Project"}], "energy_above_that_mixture_meV_per_atom": 26}, "notes_on_the_results": {"notes": ["Through its 6 I, In shares edges with 2 In, and corners with 2 In (In–I–In 180°). That count leaves out K.", "The relaxed crystal is itself among the listed phases, one from Alexandria.", "No moments survive from a start with parallel spins.", "The band gap is indirect, from a point near k = (0.18, 0.5, 0.5) to the zone-boundary point k = (0, 0.5, 0.5). At their nearest, the two edges' k-points lie 0.23 Å⁻¹ apart. The least direct gap lies at the zone-boundary point k = (0, 0.5, 0.5). Here k is in the reciprocal axes of the conventional cell."], "on_the_method": {"known_error": "On compounds with a large volume per atom in our tests, it missed measured formation enthalpies by 0.06 eV per atom and volumes by 1.7% on average. Its competing phases and elements may have used any of our builds. Put on one zero, their energies agreed within 0.13 meV per atom in nine of ten, but about one magnetic run in fifty ended in another state."}}, "run_times": {"relaxation_and_ground_state": ["The learned potential PET-MAD, first guess at the structure, which DFT may not use (6 atoms): 22 s on 4 vCPUs (AMD EPYC).", "Our DFT code, r²SCAN+rVV10 single point, 2 runs (6 atoms): 10 s (24 k-points) and 11 s (48 k-points, spin-polarised) on 4 vCPUs (Intel Xeon).", "Our DFT code, r²SCAN+rVV10 relaxation (6 atoms, 48 k-points, 5 steps): 21 s on 4 vCPUs (Intel Xeon).", "Our DFT code, r²SCAN+rVV10 relaxation (6 atoms, 144 k-points, 4 steps): 7 s on 16 vCPUs (AMD EPYC).", "Our DFT code, r²SCAN+rVV10 single point with band energies, 2 runs (6 atoms, 48 k-points): 13 s (bands at 19 k-points) and 16 s (bands at 44 k-points) on 4 vCPUs (Intel Xeon).", "Our DFT code, r²SCAN+rVV10+SOC single point with band energies (6 atoms, 24 k-points, bands at 10 k-points): 25 s on 4 vCPUs (Intel Xeon).", "Together these used 9.7 vCPU-minutes."]}}